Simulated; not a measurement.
{"formula": "LiIr3", "space_group": "Imm2", "property": "plasma frequency and Fermi velocity", "method": {"name": "r²SCAN", "program": "The DFT code and BoltzTraP2 26.3.1", "known_error": "In our tests on 28 metals, its plasma frequencies missed the measured ones by 13% in the median and were mostly too high, most of all in the magnets Fe and FeSn, at 1.7 and 2.6 times the measured."}, "notes": ["BoltzTraP2 interpolated the bands from 1513 irreducible k-points. The sums over the Fermi surface are at 300 K, without spin–orbit coupling. The plasma frequency is Drude's, unscreened. All electrons are taken to have one mean free path λ, which isn't calculated. Correlations that make electrons heavier are left out."], "values": {"plasma_frequency_eV": 6.21, "rms_fermi_velocity_1e5_m_per_s": 5.61, "resistivity_times_mean_free_path_1e-16_ohm_m2": 7.73, "lowest_plasma_frequency_eV": 4.78, "highest_plasma_frequency_eV": 7.77, "resistivity_times_mean_free_path_along_best_axis_1e-16_ohm_m2": 5.52, "resistivity_times_mean_free_path_along_worst_axis_1e-16_ohm_m2": 11.0}, "structure": {"cell": {"a": 2.676, "b": 8.703, "c": 4.67}, "sites": [["Li", "2a", 0, 0, 0], ["Ir", "2b", 0, 0.5, 0.0165], ["Ir", "4d", 0, 0.2403, 0.3246]], "relaxed_in": "r²SCAN", "starting_structure": "a measured one from the Crystallography Open Database"}, "ground_state": {"method": "r²SCAN", "program": "dft", "energy_above_hull_meV_per_atom": 0, "magnetic_order": "none"}, "notes_on_the_results": {"notes": ["The plasma frequency is 7.77 eV along a, 5.69 along c and 4.78 along b, with a root mean square of 6.21. On their own k-mesh, these sums have 0.64 states per eV and atom at the Fermi level.", "The resistivity times λ is 5.52 × 10⁻¹⁶ Ω m² along a, 8.58 along c and 11.0 along b, with a harmonic mean of 7.73."]}, "run_times": {"this_property": ["r²SCAN single point with band energies, 4 runs (4 atoms, 960 k-points): from 14 s (bands at 221 k-points) to 18 s (bands at 598 k-points) on 4 vCPUs (AMD EPYC), summing to 65 s.", "r²SCAN single point with band energies (4 atoms, 960 k-points, bands at 1,513 k-points): 13 s on 16 vCPUs (AMD EPYC).", "BoltzTraP2, band interpolation and Boltzmann transport, 3 runs (4 atoms, 5 bands): from 19 s (598 irreducible k-points) to 30 s (1,513 irreducible k-points) on 4 vCPUs (AMD EPYC), summing to 71 s.", "Together these used 13 vCPU-minutes."]}}